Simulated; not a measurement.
{"formula": "K4SrU3O12", "space_group": "Im-3m", "property": "Seebeck coefficient against doping and temperature", "of": {"carriers": "electrons"}, "method": {"name": "Boltzmann equation at a constant relaxation time, on HSE06's bands with spin–orbit coupling, as our own script fitted them to its levels and r²SCAN's", "program": "The DFT code and BoltzTraP2 26.3.1", "known_error": "In our only tests with gaps over 1 eV in r²SCAN, on three oxides and TiCoSb, whose gaps reach 2.2 eV, it fell short of all 14 measured coefficients, typically by a third."}, "notes": ["BoltzTraP2 interpolated the bands from 34 k-points that symmetry leaves distinct, and misses further points near the edges by about 2 meV.", "Each mass is that of one parabolic band with as many electrons and the same conductivity or Seebeck coefficient.", "While one sign of carrier conducts, the coefficient depends on how the relaxation time changes with energy, and not on its length. The second set of values has scattering in proportion to the density of states, which in doped crystals missed measurements by more, nearly always falling short, and sometimes had the wrong sign.", "Doping only moves the Fermi level in the static crystal's bands, which is crude at 10²¹ per cm³. Phonon drag and polarons are left out, and whether the crystal can be so doped or so heated isn't calculated.", "The remaining notes are on the crystal's structure and ground state.", "Where empty 5f levels set the gap, that in r²SCAN can be far narrower than a hybrid functional's, and we haven't tested it against measurement.", "With spin–orbit coupling a gap in r²SCAN is usually too narrow, so it needn't be nearer the real one than the gap without."], "caution": "Some of these results are doubtful; see the notes after them.", "values": {"seebeck_coefficient_microvolt_per_K": null}, "structure": {"cell": {"a": 8.702}, "sites": [["K", "8c", 0.25, 0.25, 0.25], ["Sr", "2a", 0, 0, 0], ["U", "6b", 0, 0.5, 0.5], ["O", "12d", 0.25, 0, 0.5], ["O", "12e", 0.2785, 0, 0]], "relaxed_in": "r²SCAN", "starting_structure": "a measured one from the Crystallography Open Database"}, "ground_state": {"method": "r²SCAN", "program": "dft", "energy_above_hull_meV_per_atom": 0, "magnetic_order": "none"}, "notes_on_the_results": {"notes": ["The fit to HSE06's levels misses by more than our check allows. So the figures are only a guide, and aren't counted as this crystal's values.", "The bands are r²SCAN's, corrected by a fit to HSE06's own levels at 37 k-points. Near the edges the fit misses a point that is left out of it by about 45 meV, on average.", "The bands have a gap of 3.30 eV, against a gap of 1.76 eV in r²SCAN with spin–orbit coupling. HSE06 places f bands only roughly, so these results would be unreliable if the narrow f bands of U lay near a band edge, which this calculation doesn't tell.", "Within 0.3 eV of their bottom, the conduction bands have minima at Γ (one valley, shared by 2 bands), at H (one valley, 0.03 eV higher), at a point near k = (0.15, 0.12, 0) (one valley, 0.13 eV higher), at N (6 valleys, 0.24 eV higher) and further off at other points. Here k is in the reciprocal axes of the conventional cell. Near the conduction band's bottom the fit misses one of HSE06's own levels by 108 meV, so a valley there may be only the fit's, and the electrons' masses and coefficients may be well off. Valleys with a barrier of under 15 meV between them count as one.", "The electrons are so heavy that their band is probably the f band of U, so these values are unreliable.", "The highest power factor is sought among the dopings of 10¹⁷ to 10²¹ per cm³ that give the coefficient the carriers' own sign, and leave the Fermi level within 0.5 eV of the gap. At 600 and 900 K it is still rising at one of those limits."]}, "run_times": {"this_property": ["r²SCAN+SOC single point with band energies, 5 runs (20 atoms, 3×3×3 k-mesh): from 8 s (bands at 5 k-points) to 32 s (bands at 43 k-points) on 16 vCPUs (AMD EPYC), summing to 81 s.", "Gaussian-process model of a hybrid's correction to the bands, 4 runs: 1 s each on 4 vCPUs (AMD EPYC), summing to 4 s.", "HSE06+SOC single point with band energies, 6 runs (20 atoms, 3×3×3 k-mesh, light settings): from 3.2 min (bands at 6 k-points) to 4.7 min (bands at 5 k-points) on 32 vCPUs (AMD EPYC), summing to 25 min.", "BoltzTraP2, band interpolation and Boltzmann transport (20 atoms, 19 bands, 34 irreducible k-points): 5 s on 4 vCPUs (AMD EPYC).", "BoltzTraP2, band interpolation and search for valleys (20 atoms, 19 bands, 34 irreducible k-points): 2 s on 4 vCPUs (AMD EPYC).", "Together these used 14 vCPU-hours."]}}